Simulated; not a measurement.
{"material": "LaB2C2", "space_group": "P4/mbm (127)", "method": "Plane-wave PAW DFT in our DFT code, on a perfect, fully ordered crystal, which may really be disordered, or stable only at another pressure or temperature. The main method, r²SCAN, relaxed it at 0 K within its space group, and searched its primitive cell for a lower electronic or magnetic state. Its Fermi surface is in r²SCAN, PBEsol, LAK (the meta-GGA of Lebeda, Aschebrock and Kümmel), HSE06 and r²SCAN with spin–orbit coupling, all from that structure and any moments, with no further search. Spin–orbit coupling is left out unless it's named. The interpolated bands were cut into sheets at a row of energies, for a thermal mean at 295 K, and Chambers's formula was summed over the electrons' semiclassical orbits on them, without magnetic breakdown. Except in any section on phonons, the scattering isn't calculated. Every state is assumed to have either the same mean free path λ or the same relaxation time, whose size then cancels from the weak-field Hall coefficient.", "definitions": "The Hall tensor R is that of E = (R B) × J, and is negative for electrons. Its mean is a third of its trace. The Hall density is 1/|eR|, from that mean, and counts the carriers only for a single round pocket. ρλ is the resistivity times an equal path, and its mean is that of the mean conductivity. The Hall mobility is the size of the mean R over the mean resistivity, so in an anisotropic metal it mixes directions. It's left out where the anisotropy is extreme, or puts it above the mobility for every choice of axes. The ballistic conductance is per area of the named plane. x lies along a, y in the plane of a and b, and z at right angles to both.", "tests": "Our tests, as shares of a Hall tensor's largest component (or of 0.5e-10 m³/C, if that is more), for assumed scattering: in the main method, finer meshes and sheets moved about 4,000 metals' tensors at 0 K by a median 0.3%, about one in 100 by over 10%, and the worst by 56%. Our own sum over the triangles stands in for the orbits where the usual sheets failed, where ρλ differs over tenfold between directions, or where the tensors at 0 and 295 K lie very far apart. In PBEsol, VASP with BoltzTraP2 repeated 131 cells of up to 8 atoms within a median 2.5% for equal paths and 5% for equal times, though a tenth were over about 20% off, and the worst 73%. The finer settings moved the mean transverse magnetoresistance at 100 T nm by a median 0.3% of itself and up to 20%, where it's over 0.001%. HSE06's k-mesh is twice as coarse as the others', and neither it nor the phonons' meshes were tested.", "lab_check": "Our Hall coefficients missed their lab check, which was fixed beforehand for equal paths. In 15 nonmagnetic compounds at room temperature, two of them silicides and none an aluminide, the main method's differed from the measured ones by a median 59%, with one sign wrong, and 5 of 14 elements' signs were wrong too. For equal times the compounds' differed by 57%, with no sign wrong. With the phonons' own scattering they differed by 39%, with no sign wrong, in the 14 that gave a value. Most of the measurements are of films or were read off figures, and three doubtful ones were left out. Other studies of three of our worst misses, which we looked for only afterwards, differ from those used by up to tenfold and lie nearer to ours, so these figures may overstate our errors up to twofold.", "series": ["Crystals in P4/mbm with 4 B, 4 C and 2 X in the primitive cell: Hall coefficients"], "with_the_phonons'_scattering": "Its phonons weren't calculated, so its stability is unchecked too.", "Hall_coefficient_at_295_K_for_assumed_scattering_1e-10_m3_C": {"r²SCAN": {"equal_mean_free_paths": {"field along a": -3.02, "field along c": -3.21, "mean": -3.08}, "equal_relaxation_times": {"field along a": -2.54, "field along c": -3.35, "mean": -2.81}}, "PBEsol": {"equal_mean_free_paths": {"field along a": -2.85, "field along c": -3.12, "mean": -2.94}, "equal_relaxation_times": {"field along a": -2.49, "field along c": -3.32, "mean": -2.76}}, "LAK": {"equal_mean_free_paths": {"field along a": -3.2, "field along c": -3.27, "mean": -3.22}, "equal_relaxation_times": {"field along a": -2.65, "field along c": -3.39, "mean": -2.89}}, "HSE06": {"equal_mean_free_paths": {"field along a": -2.86, "field along c": -3.08, "mean": -2.93}, "equal_relaxation_times": {"field along a": -2.48, "field along c": -3.32, "mean": -2.76}}, "r²SCAN with spin–orbit coupling": {"equal_mean_free_paths": {"field along a": -3.02, "field along c": -3.24, "mean": -3.09}, "equal_relaxation_times": {"field along a": -2.51, "field along c": -3.37, "mean": -2.79}}}, "its_mean_for_equal_paths": {"sign": "All 5 methods with a value have it negative, though they share that assumption.", "range_across_methods_1e-10_m3_C": 0.29, "as_percent_of_their_mean_size": 9.5}, "from_that_mean": {"r²SCAN": {"sign": "as of electrons", "Hall_density_1e22_per_cm3": 2.03, "Hall_density_per_atom": 0.236, "Hall_mobility_for_each_nm_of_path_cm2_V_s": 1.79}, "PBEsol": {"sign": "as of electrons", "Hall_density_1e22_per_cm3": 2.13, "Hall_density_per_atom": 0.247, "Hall_mobility_for_each_nm_of_path_cm2_V_s": 1.74}, "LAK": {"sign": "as of electrons", "Hall_density_1e22_per_cm3": 1.94, "Hall_density_per_atom": 0.225, "Hall_mobility_for_each_nm_of_path_cm2_V_s": 1.84}, "HSE06": {"sign": "as of electrons", "Hall_density_1e22_per_cm3": 2.13, "Hall_density_per_atom": 0.247, "Hall_mobility_for_each_nm_of_path_cm2_V_s": 1.74}, "r²SCAN with spin–orbit coupling": {"sign": "as of electrons", "Hall_density_1e22_per_cm3": 2.02, "Hall_density_per_atom": 0.235, "Hall_mobility_for_each_nm_of_path_cm2_V_s": 1.79}}, "by_band_in_r²SCAN_for_equal_paths": {"about": "The bands near the Fermi level, upwards in energy, but for those with next to no part. Two that a screw axis sticks together on a face of the zone count as one.", "bands": [{"percent_of_the_conductivity": 100.0, "part_of_the_mean_Hall_coefficient_1e-10_m3_C": -3.08}]}, "magnetoresistance": {"about": "The rise of the resistivity in a field, in % and to no finer than 0.001, for equal paths. It depends only on the field times the path. A mean is over fields and currents along x, y and z. These values have no lab check.", "transverse_mean": {"r²SCAN": {"100 T nm": 0.41, "1000 T nm": 13.0}, "PBEsol": {"100 T nm": 0.46, "1000 T nm": 15.0}, "LAK": {"100 T nm": 0.34, "1000 T nm": 11.0}, "HSE06": {"100 T nm": 0.49, "1000 T nm": 16.0}, "r²SCAN with spin–orbit coupling": {"100 T nm": 1.7, "1000 T nm": 30.0}}, "longitudinal_mean": {"r²SCAN": {"100 T nm": 0.089, "1000 T nm": 3.3}, "PBEsol": {"100 T nm": 0.078, "1000 T nm": 3.0}, "LAK": {"100 T nm": 0.1, "1000 T nm": 3.6}, "HSE06": {"100 T nm": 0.085, "1000 T nm": 3.2}, "r²SCAN with spin–orbit coupling": {"100 T nm": 0.098, "1000 T nm": 3.2}}, "in_r²SCAN_at_100_T_nm": {"field along x": {"current along x": 0.057, "current along y": 0.076, "current along z": 1.1}, "field along y": {"current along x": 0.076, "current along y": 0.057, "current along z": 1.1}, "field along z": {"current along x": 0.066, "current along y": 0.066, "current along z": 0.15}}}, "Fermi_surface": {"r²SCAN": {"rho_lambda_1e-16_ohm_m2": {"along a": 14.5, "along c": 27.4, "mean": 17.2}, "mean_speed_1e5_m_s": 7.78, "ballistic_conductance_1e15_S_m2": {"(001)": 0.334, "(100)": 0.479, "(110)": 0.483, "(101)": 0.391, "(111)": 0.411}}, "PBEsol": {"rho_lambda_1e-16_ohm_m2": {"along a": 14.4, "along c": 25.8, "mean": 16.9}, "mean_speed_1e5_m_s": 7.37, "ballistic_conductance_1e15_S_m2": {"(001)": 0.348, "(100)": 0.487, "(110)": 0.488, "(101)": 0.403, "(111)": 0.419}}, "LAK": {"rho_lambda_1e-16_ohm_m2": {"along a": 14.7, "along c": 28.4, "mean": 17.5}, "mean_speed_1e5_m_s": 7.91, "ballistic_conductance_1e15_S_m2": {"(001)": 0.325, "(100)": 0.473, "(110)": 0.478, "(101)": 0.383, "(111)": 0.404}}, "HSE06": {"rho_lambda_1e-16_ohm_m2": {"along a": 14.5, "along c": 24.8, "mean": 16.9}, "mean_speed_1e5_m_s": 9.07, "ballistic_conductance_1e15_S_m2": {"(001)": 0.36, "(100)": 0.483, "(110)": 0.488, "(101)": 0.404, "(111)": 0.422}}, "r²SCAN with spin–orbit coupling": {"rho_lambda_1e-16_ohm_m2": {"along a": 14.6, "along c": 27.3, "mean": 17.3}, "mean_speed_1e5_m_s": 7.79, "ballistic_conductance_1e15_S_m2": {"(001)": 0.334, "(100)": 0.479, "(110)": 0.482, "(101)": 0.391, "(111)": 0.411}}}, "at_0_K": {"Hall_coefficient_1e-10_m3_C": {"r²SCAN": {"equal_mean_free_paths": {"field along a": -3.01, "field along c": -3.22, "mean": -3.08}, "equal_relaxation_times": {"field along a": -2.54, "field along c": -3.35, "mean": -2.81}}}, "largest_change_of_a_component_with_finer_meshes_and_sheets_in_r²SCAN": {"equal_mean_free_paths": {"1e-10_m3_C": 0.005, "percent_of_the_largest_component": 0.2}, "equal_relaxation_times": {"1e-10_m3_C": 0.004, "percent_of_the_largest_component": 0.1}}}, "copper_calculated_likewise": {"Hall_coefficient_at_295_K_1e-10_m3_C": {"with_the_phonons'_scattering": {"r²SCAN": -0.399, "PBEsol": -0.389, "RPBE": -0.477}, "equal_mean_free_paths": {"r²SCAN": -0.357, "PBEsol": -0.358, "LAK": -0.35, "HSE06": -0.375}, "equal_relaxation_times": {"r²SCAN": -0.452, "PBEsol": -0.453, "LAK": -0.444, "HSE06": -0.472}}, "transverse_magnetoresistance_at_100_T_nm_percent": {"r²SCAN": 0.027, "PBEsol": 0.027, "LAK": 0.027, "HSE06": 0.028}}, "structure_in_r²SCAN": {"conventional_cell": {"lengths_A": [5.3899, 5.3899, 3.9998], "angles_deg": [90.0, 90.0, 90.0]}, "primitive_vectors_A": [[5.3899, 0.0, 0.0], [0.0, 5.3899, 0.0], [0.0, 0.0, 3.9998]], "fractional_sites": [["La", 0.0, 0.0, 0.0], ["La", 0.5, 0.5, 0.0], ["B", 0.1378, 0.6378, 0.5], ["B", 0.8622, 0.3622, 0.5], ["B", 0.3622, 0.1378, 0.5], ["B", 0.6378, 0.8622, 0.5], ["C", 0.339, 0.839, 0.5], ["C", 0.661, 0.161, 0.5], ["C", 0.161, 0.339, 0.5], ["C", 0.839, 0.661, 0.5]]}, "run_times": ["r²SCAN relaxation of the crystal, with a search for lower electronic states, in our DFT code (10 atoms): 41 s on 32 vCPUs (AMD EPYC).", "r²SCAN Fermi sheets at 295 K, with their orbits in a magnetic field, in our DFT code (10 atoms): 31 s on 16 vCPUs (AMD EPYC).", "r²SCAN Fermi sheets at 0 K, with their orbits in a magnetic field, in our DFT code, 2 runs (10 atoms): 11 to 52 s each on 16 vCPUs (AMD EPYC, Intel Xeon).", "PBEsol Fermi sheets at 295 K, with their orbits in a magnetic field, in our DFT code (10 atoms): 49 s on 16 vCPUs (AMD EPYC).", "LAK Fermi sheets at 295 K, with their orbits in a magnetic field, in our DFT code (10 atoms): 40 s on 16 vCPUs (Intel Xeon).", "HSE06 Fermi sheets at 295 K, with their orbits in a magnetic field, in our DFT code (10 atoms): 70 s on 16 vCPUs (AMD EPYC).", "r²SCAN with spin–orbit coupling Fermi sheets at 295 K, with their orbits in a magnetic field, in our DFT code (10 atoms): 267 s on 16 vCPUs (AMD EPYC)."]}